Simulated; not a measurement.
{"formula": "Ta2Ni2Pt", "space_group": "P4/mbm", "property": "electric field gradients and quadrupole couplings", "method": {"name": "r²SCAN", "program": "our DFT code", "known_error": "These runs use's own PAW data, which differ from the ground state's."}, "notes": ["The gradients are for atoms at rest. Vzz is the tensor's principal value of largest size. A coupling is the size of eQVzz/h, for the isotope's tabulated quadrupole moment Q (Stone, IAEA, INDC(NDS)-0833, 2021).", "Spin–orbit coupling is left out, which can move the gradients at and beside Ta and Pt. In our tests it moved some heavy elements' by next to nothing, and Bi's in Bi₂Se₃ by over half.", "We haven't compared a gradient at Pt with measurement, so the known error doesn't cover it."], "caution": "Some of these results are doubtful; see the notes after them.", "structure": {"cell": {"a": 6.627, "c": 3.246}, "sites": [["Ta", "4g", 0.1738, 0.6738, 0], ["Ni", "4h", 0.3737, 0.8737, 0.5], ["Pt", "2b", 0, 0, 0.5]], "relaxed_in": "r²SCAN", "starting_structure": "a calculated one from the Alexandria database"}, "values": {"sites": {"Ta": {"Vzz_1e21_V_per_m2": 13.1, "asymmetry": 0.76, "isotope": "181Ta", "quadrupole_coupling_size_MHz": 1002, "highest_NQR_line_MHz": 201}, "Ni": {"Vzz_1e21_V_per_m2": 5.86, "asymmetry": 0.09, "isotope": "61Ni", "quadrupole_coupling_size_MHz": 22.9, "highest_NQR_line_MHz": 11.5}, "Pt": {"Vzz_1e21_V_per_m2": 25.5, "asymmetry": 0.0, "Vzz_axis": "along c"}}}, "ground_state": {"method": "r²SCAN", "program": "our DFT code", "energy_above_hull_meV_per_atom": 23, "magnetic_order": "none"}, "notes_on_the_results": {"notes": ["By Löwdin's projections in our DFT code, Pt's d orbitals hold 8.87 electrons, and dxy + dx²−y² − (dxz + dyz)/2 − dz² is −0.09, with z along the axis of Vzz. These counts move charge from anions to cations, so they compare only between sites with like neighbours, and to about 0.03 electron. A positive imbalance makes Vzz more positive, but uneven p orbitals, which aren't counted, often outweigh it.", "The gradient at Pt is what is left of large parts that cancel.", "The gradient at Ni is less sure than the known error says. In our repeats of gradients over 0.3 × 10²¹ V/m² that passed our other checks, our DFT code's and VASP's sizes differed by over a quarter at 17 of 48 sites of Ni, against 4% of the sites of most other elements.", "At Ta and Ni, a coarser mesh of k-points may change the gradient by up to a quarter, or by 0.04 × 10²¹ V/m² where it is small."]}, "run_times": {"this_property": ["Our DFT code, r²SCAN single point with electric field gradients (10 atoms, 2,754 k-points): 2.4 min on 4 vCPUs (Intel Xeon).", "Our DFT code, r²SCAN single point with electric field gradients on a coarser k-mesh as a check (10 atoms, 1,274 k-points): 1.7 min on 4 vCPUs (Intel Xeon).", "Our DFT code, r²SCAN single point (10 atoms, 648 k-points): 29 s on 4 vCPUs (AMD EPYC).", "Together these used 18 vCPU-minutes."]}}